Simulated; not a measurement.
{"material": "amorphous Y₀.₈Ta₀.₂O₁.₇ on 4H-SiC", "family": "amorphous insulators on GaN and silicon carbide", "design": {"channel": "4H-SiC", "host": "Y", "guest": "Ta", "share": 0.2, "nitrogen": 0}, "what": "one periodic stack of amorphous Y₀.₈Ta₀.₂O₁.₇ and 4H-SiC(0001), with two interfaces", "formula": "Ta7Y27C120H24O70Si120", "method": "Quenched from the melt with the learned potential PET-MAD, and partly relaxed in r²SCAN with the channel's inner planes held. The barriers use this stack's line-up, HSE06 edges for the channel, and dielectric-dependent PBE0 edges for the vibrating glass. The channel is two mirrored halves, whose backs are capped with hydrogen and face each other across a gap.", "check_against_measurements": {"summary": "Barriers for holes were compared with 18 photoemission values from three groups, mostly of simple oxides on GaN. A change of insulator within one group's values was 0.63 eV off, against 1.03 eV for predicting no change, but among the metal oxides alone it was hardly better than predicting no change. Barriers for electrons failed the same check (1.6 eV off, no better than no change), and oxynitrides, the interface's own dipole and the other properties are unchecked.", "properties": {"barrier for holes": {"bar": "missed, with an error in a change of 0.63 eV, where 0.5 was allowed and predicting no change gives 1.03", "least_change_taken_as_resolved": "0.65 eV"}}, "failed": {"barrier for electrons": "an error in a change of 1.63 eV, against a bar of 0.50 and 1.60 for predicting no change"}}, "known_limit": "Against 12 measured cases on GaN and SiC, ten of this method's conduction edges were within about 0.8 eV, as often high as low. MgO's was about 3 eV too low, and that of an oxide of Al and Ti 1.5 eV too high. So a change in the barrier for electrons between insulators was no better than predicting none.", "caveats": ["By our own rule, a cell is partly crystallised if its cations' strongest Bragg peak is over half a perfect crystal's. Glassy ones have 0.15 to 0.4 of it, and some lie between.", "The hybrid's gaps of these glasses can miss those of real films by about 2 eV either way. Silica's is 9.9 eV against a measured 8.9 (Afanas'ev and Stesmans, 2000), and MgO's barriers on GaN are 2.3 eV for holes and 0.1 for electrons, against a measured 1.2 and 2.8 (Supardan and colleagues, 2019)."], "quench_ps": 13.8, "partly_crystallised": false, "strongest_bragg_peak_of_the_cations": 0.242, "barriers_ev": {"electrons": 0.028, "holes": 2.673}, "r2scan_gap_at_one_k_point_ev": 1.88, "largest_force_left_ev_angstrom": 0.313, "structure_from_learned_potential": {"lattice_angstrom": [[9.228, 5.328, 0.0], [-9.228, 5.328, 0.0], [0.0, 0.0, 45.57]], "sites_fractional": [["Si", 0.0005, 0.5019, 0.6023], ["Si", 0.1642, 0.8325, 0.6009], ["Si", 0.0054, 0.0011, 0.6014], ["Si", 0.1537, 0.327, 0.6022], ["Si", 0.3329, 0.6609, 0.6022], ["Si", 0.336, 0.1755, 0.6022], ["Si", 0.5014, 0.5001, 0.6017], ["Si", 0.6618, 0.8355, 0.6028], ["Si", 0.4915, 0.998, 0.603], ["Si", 0.6687, 0.3318, 0.6027], ["Si", 0.8308, 0.6637, 0.6025], ["Si", 0.8255, 0.1626, 0.6018], ["C", 0.1681, 0.6664, 0.5881], ["C", 0.3294, 0.0028, 0.5882], ["C", 0.1663, 0.1688, 0.5876], ["C", 0.3292, 0.4935, 0.5885], ["C", 0.4958, 0.8321, 0.5885], ["C", 0.5041, 0.3361, 0.5878], ["C", 0.6658, 0.6691, 0.5886], ["C", 0.8335, 0.9988, 0.5887], ["C", 0.6606, 0.1627, 0.588], ["C", 0.8336, 0.5001, 0.5882], ["C", 0.9968, 0.8304, 0.5877], ["C", 0.9928, 0.3317, 0.5878], ["Si", 0.167, 0.6665, 0.5465], ["Si", 0.3329, 0.0008, 0.5466], ["Si", 0.1667, 0.1673, 0.5463], ["Si", 0.3324, 0.4985, 0.5466], ["Si", 0.4992, 0.8332, 0.5467], ["Si", 0.5009, 0.3337, 0.5464], ["Si", 0.6666, 0.6673, 0.5467], ["Si", 0.8333, 0.9997, 0.5467], ["Si", 0.6653, 0.166, 0.5466], ["Si", 0.8334, 0.5, 0.5466], ["Si", 0.9991, 0.8325, 0.5462], ["Si", 0.9985, 0.333, 0.5464], ["C", 0.1667, 0.5, 0.5324], ["C", 0.3333, 0.8333, 0.5324], ["C", 0.1667, 1.0, 0.5324], ["C", 0.3333, 0.3333, 0.5324], ["C", 0.5, 0.6667, 0.5324], ["C", 0.5, 0.1667, 0.5324], ["C", 0.6667, 0.5, 0.5324], ["C", 0.8333, 0.8333, 0.5324], ["C", 0.6667, 1.0, 0.5324], ["C", 0.8333, 0.3333, 0.5324], ["C", 0.0, 0.6667, 0.5324], ["C", 0.0, 0.1667, 0.5324], ["Si", 0.1667, 0.5, 0.4909], ["Si", 0.3333, 0.8333, 0.4909], ["Si", 0.1667, 1.0, 0.4909], ["Si", 0.3333, 0.3333, 0.4909], ["Si", 0.5, 0.6667, 0.4909], ["Si", 0.5, 0.1667, 0.4909], ["Si", 0.6667, 0.5, 0.4909], ["Si", 0.8333, 0.8333, 0.4909], ["Si", 0.6667, 1.0, 0.4909], ["Si", 0.8333, 0.3333, 0.4909], ["Si", 0.0, 0.6667, 0.4909], ["Si", 0.0, 0.1667, 0.4909], ["C", 0.1667, 0.6667, 0.477], ["C", 0.3333, 0.0, 0.477], ["C", 0.1667, 0.1667, 0.477], ["C", 0.3333, 0.5, 0.477], ["C", 0.5, 0.8333, 0.477], ["C", 0.5, 0.3333, 0.477], ["C", 0.6667, 0.6667, 0.477], ["C", 0.8333, 0.0, 0.477], ["C", 0.6667, 0.1667, 0.477], ["C", 0.8333, 0.5, 0.477], ["C", 0.0, 0.8333, 0.477], ["C", 0.0, 0.3333, 0.477], ["Si", 0.1667, 0.6667, 0.4356], ["Si", 0.3333, 0.0, 0.4356], ["Si", 0.1667, 0.1667, 0.4356], ["Si", 0.3333, 0.5, 0.4356], ["Si", 0.5, 0.8333, 0.4356], ["Si", 0.5, 0.3333, 0.4356], ["Si", 0.6667, 0.6667, 0.4356], ["Si", 0.8333, 0.0, 0.4356], ["Si", 0.6667, 0.1667, 0.4356], ["Si", 0.8333, 0.5, 0.4356], ["Si", 0.0, 0.8333, 0.4356], ["Si", 0.0, 0.3333, 0.4356], ["C", 1.0, 0.5, 0.4219], ["C", 0.1667, 0.8333, 0.4219], ["C", 0.0, 0.0, 0.4219], ["C", 0.1667, 0.3333, 0.4219], ["C", 0.3333, 0.6667, 0.4219], ["C", 0.3333, 0.1667, 0.4219], ["C", 0.5, 0.5, 0.4219], ["C", 0.6667, 0.8333, 0.4219], ["C", 0.5, 1.0, 0.4219], ["C", 0.6667, 0.3333, 0.4219], ["C", 0.8333, 0.6667, 0.4219], ["C", 0.8333, 0.1667, 0.4219], ["Si", 1.0, 0.5, 0.3804], ["Si", 0.1667, 0.8333, 0.3804], ["Si", 0.0, 0.0, 0.3804], ["Si", 0.1667, 0.3333, 0.3804], ["Si", 0.3333, 0.6667, 0.3804], ["Si", 0.3333, 0.1667, 0.3804], ["Si", 0.5, 0.5, 0.3804], ["Si", 0.6667, 0.8333, 0.3804], ["Si", 0.5, 1.0, 0.3804], ["Si", 0.6667, 0.3333, 0.3804], ["Si", 0.8333, 0.6667, 0.3804], ["Si", 0.8333, 0.1667, 0.3804], ["C", 0.1667, 0.6667, 0.3665], ["C", 0.3333, 0.0, 0.3665], ["C", 0.1667, 0.1667, 0.3665], ["C", 0.3333, 0.5, 0.3665], ["C", 0.5, 0.8333, 0.3665], ["C", 0.5, 0.3333, 0.3665], ["C", 0.6667, 0.6667, 0.3665], ["C", 0.8333, 0.0, 0.3665], ["C", 0.6667, 0.1667, 0.3665], ["C", 0.8333, 0.5, 0.3665], ["C", 0.0, 0.8333, 0.3665], ["C", 0.0, 0.3333, 0.3665], ["H", 0.1667, 0.6667, 0.343], ["H", 0.3333, 0.0, 0.343], ["H", 0.1667, 0.1667, 0.343], ["H", 0.3333, 0.5, 0.343], ["H", 0.5, 0.8333, 0.343], ["H", 0.5, 0.3333, 0.343], ["H", 0.6667, 0.6667, 0.343], ["H", 0.8333, 0.0, 0.343], ["H", 0.6667, 0.1667, 0.343], ["H", 0.8333, 0.5, 0.343], ["H", 0.0, 0.8333, 0.343], ["H", 0.0, 0.3333, 0.343], ["Si", 0.9993, 0.5018, 0.9999], ["Si", 0.1692, 0.8353, 0.9989], ["Si", 0.0035, 0.0073, 0.9993], ["Si", 0.17, 0.3384, 0.0033], ["Si", 0.3317, 0.6681, 0.0008], ["Si", 0.3337, 0.1694, 0.0], ["Si", 0.4991, 0.5024, 0.9991], ["Si", 0.6692, 0.8361, 0.0006], ["Si", 0.501, 0.0053, 0.0021], ["Si", 0.6616, 0.3347, 0.9997], ["Si", 0.8326, 0.6669, 0.9973], ["Si", 0.8379, 0.1719, 0.9994], ["C", 0.1668, 0.6686, 0.0137], ["C", 0.334, 0.0027, 0.0141], ["C", 0.1682, 0.1693, 0.0147], ["C", 0.3356, 0.5053, 0.0144], ["C", 0.5011, 0.8358, 0.0137], ["C", 0.4982, 0.336, 0.0141], ["C", 0.6682, 0.6692, 0.0127], ["C", 0.8347, 0.0034, 0.0131], ["C", 0.67, 0.1706, 0.0133], ["C", 0.8311, 0.5018, 0.0131], ["C", 0.9999, 0.8358, 0.0117], ["C", 0.0005, 0.3353, 0.0146], ["Si", 0.1666, 0.667, 0.0551], ["Si", 0.3332, 0.0005, 0.0554], ["Si", 0.167, 0.1666, 0.0556], ["Si", 0.334, 0.5011, 0.0557], ["Si", 0.5001, 0.8335, 0.0555], ["Si", 0.4997, 0.3339, 0.0552], ["Si", 0.6674, 0.6668, 0.0547], ["Si", 0.8338, 0.0007, 0.0551], ["Si", 0.6677, 0.1678, 0.0552], ["Si", 0.8327, 0.5008, 0.0547], ["Si", 0.9996, 0.8334, 0.0542], ["Si", 0.9995, 0.3334, 0.0556], ["C", 0.1667, 0.5, 0.0689], ["C", 0.3333, 0.8333, 0.0689], ["C", 0.1667, 1.0, 0.0689], ["C", 0.3333, 0.3333, 0.0689], ["C", 0.5, 0.6667, 0.0689], ["C", 0.5, 0.1667, 0.0689], ["C", 0.6667, 0.5, 0.0689], ["C", 0.8333, 0.8333, 0.0689], ["C", 0.6667, 1.0, 0.0689], ["C", 0.8333, 0.3333, 0.0689], ["C", 0.0, 0.6667, 0.0689], ["C", 0.0, 0.1667, 0.0689], ["Si", 0.1667, 0.5, 0.1105], ["Si", 0.3333, 0.8333, 0.1105], ["Si", 0.1667, 1.0, 0.1105], ["Si", 0.3333, 0.3333, 0.1105], ["Si", 0.5, 0.6667, 0.1105], ["Si", 0.5, 0.1667, 0.1105], ["Si", 0.6667, 0.5, 0.1105], ["Si", 0.8333, 0.8333, 0.1105], ["Si", 0.6667, 1.0, 0.1105], ["Si", 0.8333, 0.3333, 0.1105], ["Si", 0.0, 0.6667, 0.1105], ["Si", 0.0, 0.1667, 0.1105], ["C", 0.1667, 0.6667, 0.1243], ["C", 0.3333, 0.0, 0.1243], ["C", 0.1667, 0.1667, 0.1243], ["C", 0.3333, 0.5, 0.1243], ["C", 0.5, 0.8333, 0.1243], ["C", 0.5, 0.3333, 0.1243], ["C", 0.6667, 0.6667, 0.1243], ["C", 0.8333, 0.0, 0.1243], ["C", 0.6667, 0.1667, 0.1243], ["C", 0.8333, 0.5, 0.1243], ["C", 0.0, 0.8333, 0.1243], ["C", 0.0, 0.3333, 0.1243], ["Si", 0.1667, 0.6667, 0.1658], ["Si", 0.3333, 0.0, 0.1658], ["Si", 0.1667, 0.1667, 0.1658], ["Si", 0.3333, 0.5, 0.1658], ["Si", 0.5, 0.8333, 0.1658], ["Si", 0.5, 0.3333, 0.1658], ["Si", 0.6667, 0.6667, 0.1658], ["Si", 0.8333, 0.0, 0.1658], ["Si", 0.6667, 0.1667, 0.1658], ["Si", 0.8333, 0.5, 0.1658], ["Si", 0.0, 0.8333, 0.1658], ["Si", 0.0, 0.3333, 0.1658], ["C", 1.0, 0.5, 0.1795], ["C", 0.1667, 0.8333, 0.1795], ["C", 0.0, 0.0, 0.1795], ["C", 0.1667, 0.3333, 0.1795], ["C", 0.3333, 0.6667, 0.1795], ["C", 0.3333, 0.1667, 0.1795], ["C", 0.5, 0.5, 0.1795], ["C", 0.6667, 0.8333, 0.1795], ["C", 0.5, 1.0, 0.1795], ["C", 0.6667, 0.3333, 0.1795], ["C", 0.8333, 0.6667, 0.1795], ["C", 0.8333, 0.1667, 0.1795], ["Si", 1.0, 0.5, 0.221], ["Si", 0.1667, 0.8333, 0.221], ["Si", 0.0, 0.0, 0.221], ["Si", 0.1667, 0.3333, 0.221], ["Si", 0.3333, 0.6667, 0.221], ["Si", 0.3333, 0.1667, 0.221], ["Si", 0.5, 0.5, 0.221], ["Si", 0.6667, 0.8333, 0.221], ["Si", 0.5, 1.0, 0.221], ["Si", 0.6667, 0.3333, 0.221], ["Si", 0.8333, 0.6667, 0.221], ["Si", 0.8333, 0.1667, 0.221], ["C", 0.1667, 0.6667, 0.2348], ["C", 0.3333, 0.0, 0.2348], ["C", 0.1667, 0.1667, 0.2348], ["C", 0.3333, 0.5, 0.2348], ["C", 0.5, 0.8333, 0.2348], ["C", 0.5, 0.3333, 0.2348], ["C", 0.6667, 0.6667, 0.2348], ["C", 0.8333, 0.0, 0.2348], ["C", 0.6667, 0.1667, 0.2348], ["C", 0.8333, 0.5, 0.2348], ["C", 0.0, 0.8333, 0.2348], ["C", 0.0, 0.3333, 0.2348], ["H", 0.1667, 0.6667, 0.2583], ["H", 0.3333, 0.0, 0.2583], ["H", 0.1667, 0.1667, 0.2583], ["H", 0.3333, 0.5, 0.2583], ["H", 0.5, 0.8333, 0.2583], ["H", 0.5, 0.3333, 0.2583], ["H", 0.6667, 0.6667, 0.2583], ["H", 0.8333, 0.0, 0.2583], ["H", 0.6667, 0.1667, 0.2583], ["H", 0.8333, 0.5, 0.2583], ["H", 0.0, 0.8333, 0.2583], ["H", 0.0, 0.3333, 0.2583], ["O", 0.7232, 0.6953, 0.6968], ["O", 0.9579, 0.5962, 0.9062], ["O", 0.5816, 0.7192, 0.7657], ["Y", 0.3153, 0.4367, 0.6638], ["O", 0.9719, 0.8684, 0.9165], ["O", 0.8215, 0.6589, 0.639], ["O", 0.0192, 0.5639, 0.698], ["O", 0.1812, 0.8424, 0.9639], ["O", 0.6811, 0.3372, 0.6384], ["O", 0.7663, 0.1139, 0.8121], ["Y", 0.9145, 0.8385, 0.8467], ["Y", 0.9282, 0.3241, 0.6688], ["O", 0.8222, 0.866, 0.8045], ["O", 0.3323, 0.64, 0.6382], ["Y", 0.6997, 0.9463, 0.7748], ["O", 0.2799, 0.8879, 0.6946], ["Ta", 0.0068, 0.0968, 0.7127], ["Y", 0.6284, 0.0114, 0.6715], ["O", 0.3413, 0.1969, 0.6378], ["O", 0.7219, 0.4644, 0.7166], ["O", 0.4588, 0.1662, 0.7291], ["O", 0.2016, 0.1445, 0.7519], ["Y", 0.5675, 0.1056, 0.8806], ["O", 0.6623, 0.8431, 0.9633], ["Y", 0.7128, 0.2903, 0.7388], ["Y", 0.2472, 0.8532, 0.8414], ["O", 0.6411, 0.3407, 0.7865], ["O", 0.0491, 0.295, 0.7113], ["O", 0.886, 0.6949, 0.7644], ["Y", 0.823, 0.3704, 0.9353], ["O", 0.994, 0.494, 0.9652], ["O", 0.3974, 0.1362, 0.9018], ["Y", 0.9692, 0.5814, 0.7941], ["O", 0.6776, 0.4622, 0.9117], ["O", 0.3288, 0.1657, 0.9644], ["Y", 0.6619, 0.5914, 0.7877], ["O", 0.4782, 0.9917, 0.8375], ["O", 0.4603, 0.43, 0.6986], ["Y", 0.5293, 0.6673, 0.7194], ["O", 0.7333, 0.2148, 0.6958], ["Ta", 0.5019, 0.8451, 0.9463], ["O", 0.4131, 0.4161, 0.8838], ["Y", 0.2017, 0.6931, 0.6663], ["O", 0.4917, 0.5017, 0.823], ["Y", 0.4638, 0.3443, 0.9313], ["O", 0.1457, 0.9462, 0.8667], ["Y", 0.9068, 0.6759, 0.7177], ["O", 0.1968, 0.7144, 0.7594], ["O", 0.1598, 0.8295, 0.637], ["Y", 0.6543, 0.4721, 0.6689], ["O", 0.549, 0.0467, 0.7742], ["O", 0.7807, 0.2705, 0.8916], ["Ta", 0.8422, 0.6746, 0.9178], ["O", 0.4908, 0.5004, 0.964], ["O", 0.3075, 0.5864, 0.6998], ["Y", 0.0177, 0.936, 0.7774], ["O", 0.2173, 0.1934, 0.6956], ["O", 0.4763, 0.9909, 0.6387], ["O", 0.8093, 0.1549, 0.6376], ["O", 0.8956, 0.0104, 0.7471], ["Y", 0.3573, 0.5397, 0.8542], ["Ta", 0.9581, 0.2001, 0.825], ["Y", 0.1218, 0.5138, 0.7326], ["O", 0.0779, 0.8213, 0.8114], ["O", 0.0349, 0.3477, 0.9137], ["O", 0.8066, 0.5968, 0.8271], ["O", 0.0121, 0.5102, 0.6384], ["O", 0.2014, 0.3317, 0.8388], ["Y", 0.2164, 0.016, 0.6656], ["O", 0.016, 0.9189, 0.7003], ["Ta", 0.0419, 0.2181, 0.9403], ["Ta", 0.548, 0.1637, 0.8083], ["O", 0.5522, 0.8868, 0.7184], ["O", 0.857, 0.0434, 0.6868], ["Y", 0.2995, 0.2978, 0.7961], ["O", 0.3576, 0.1383, 0.81], ["O", 0.0272, 0.9995, 0.6372], ["O", 0.508, 0.503, 0.6381], ["O", 0.5049, 0.0013, 0.965], ["Ta", 0.3666, 0.2721, 0.7268], ["Y", 0.3762, 0.9109, 0.7366], ["O", 0.1259, 0.3175, 0.6383], ["O", 0.9279, 0.4236, 0.7603], ["Y", 0.2229, 0.178, 0.8709], ["Y", 0.8374, 0.8502, 0.6619], ["O", 0.8578, 0.1832, 0.9624], ["O", 0.1732, 0.3446, 0.9669], ["O", 0.9752, 0.3872, 0.8301], ["O", 0.1662, 0.1824, 0.9162], ["O", 0.0147, 0.0402, 0.9638], ["O", 0.3447, 0.6823, 0.9637], ["O", 0.8239, 0.6595, 0.9609], ["O", 0.7568, 0.6987, 0.8813], ["Y", 0.9993, 0.4582, 0.8758], ["Y", 0.634, 0.4743, 0.861], ["O", 0.4308, 0.417, 0.7577], ["O", 0.9681, 0.0844, 0.8557], ["O", 0.6105, 0.2697, 0.8451], ["O", 0.0567, 0.1646, 0.7952], ["O", 0.6588, 0.8478, 0.6392], ["Y", 0.1943, 0.9895, 0.9313], ["O", 0.2151, 0.6409, 0.8577], ["O", 0.6429, 0.3206, 0.9643], ["O", 0.5089, 0.8893, 0.9073]]}, "structure_after_r2scan": {"lattice_angstrom": [[9.228, 5.328, 0.0], [-9.228, 5.328, 0.0], [0.0, 0.0, 45.57]], "sites_fractional": [["Si", 0.0006, 0.4979, 0.6026], ["Si", 0.165, 0.8275, 0.6008], ["Si", 0.007, 0.9981, 0.6013], ["Si", 0.1559, 0.3253, 0.6018], ["Si", 0.335, 0.6585, 0.6019], ["Si", 0.3362, 0.173, 0.6015], ["Si", 0.5045, 0.498, 0.6013], ["Si", 0.6643, 0.8335, 0.6022], ["Si", 0.4935, 0.9963, 0.6022], ["Si", 0.6684, 0.3284, 0.6019], ["Si", 0.8322, 0.6607, 0.6017], ["Si", 0.8274, 0.1603, 0.6013], ["C", 0.1687, 0.6625, 0.5881], ["C", 0.3298, 0.9998, 0.5882], ["C", 0.1668, 0.1665, 0.5873], ["C", 0.3315, 0.4915, 0.5885], ["C", 0.4975, 0.8303, 0.5883], ["C", 0.5044, 0.3333, 0.5874], ["C", 0.6674, 0.6673, 0.5883], ["C", 0.8355, 0.9972, 0.5886], ["C", 0.6625, 0.1605, 0.5876], ["C", 0.8344, 0.4971, 0.5881], ["C", 0.9985, 0.8277, 0.5876], ["C", 0.9942, 0.3295, 0.5878], ["Si", 0.167, 0.6658, 0.5465], ["Si", 0.3328, 0.0003, 0.5465], ["Si", 0.1667, 0.1669, 0.5461], ["Si", 0.3328, 0.4979, 0.5466], ["Si", 0.4995, 0.8328, 0.5466], ["Si", 0.5009, 0.3333, 0.5462], ["Si", 0.6669, 0.667, 0.5465], ["Si", 0.8338, 0.9994, 0.5466], ["Si", 0.6656, 0.1655, 0.5464], ["Si", 0.8337, 0.4995, 0.5465], ["Si", 0.9994, 0.832, 0.5462], ["Si", 0.9986, 0.3327, 0.5464], ["C", 0.1667, 0.5, 0.5324], ["C", 0.3333, 0.8333, 0.5324], ["C", 0.1667, 1.0, 0.5324], ["C", 0.3333, 0.3333, 0.5324], ["C", 0.5, 0.6667, 0.5324], ["C", 0.5, 0.1667, 0.5324], ["C", 0.6667, 0.5, 0.5324], ["C", 0.8333, 0.8333, 0.5324], ["C", 0.6667, 1.0, 0.5324], ["C", 0.8333, 0.3333, 0.5324], ["C", 0.0, 0.6667, 0.5324], ["C", 0.0, 0.1667, 0.5324], ["Si", 0.1667, 0.5, 0.4909], ["Si", 0.3333, 0.8333, 0.4909], ["Si", 0.1667, 1.0, 0.4909], ["Si", 0.3333, 0.3333, 0.4909], ["Si", 0.5, 0.6667, 0.4909], ["Si", 0.5, 0.1667, 0.4909], ["Si", 0.6667, 0.5, 0.4909], ["Si", 0.8333, 0.8333, 0.4909], ["Si", 0.6667, 1.0, 0.4909], ["Si", 0.8333, 0.3333, 0.4909], ["Si", 0.0, 0.6667, 0.4909], ["Si", 0.0, 0.1667, 0.4909], ["C", 0.1667, 0.6667, 0.477], ["C", 0.3333, 0.0, 0.477], ["C", 0.1667, 0.1667, 0.477], ["C", 0.3333, 0.5, 0.477], ["C", 0.5, 0.8333, 0.477], ["C", 0.5, 0.3333, 0.477], ["C", 0.6667, 0.6667, 0.477], ["C", 0.8333, 0.0, 0.477], ["C", 0.6667, 0.1667, 0.477], ["C", 0.8333, 0.5, 0.477], ["C", 0.0, 0.8333, 0.477], ["C", 0.0, 0.3333, 0.477], ["Si", 0.1667, 0.6667, 0.4356], ["Si", 0.3333, 0.0, 0.4356], ["Si", 0.1667, 0.1667, 0.4356], ["Si", 0.3333, 0.5, 0.4356], ["Si", 0.5, 0.8333, 0.4356], ["Si", 0.5, 0.3333, 0.4356], ["Si", 0.6667, 0.6667, 0.4356], ["Si", 0.8333, 0.0, 0.4356], ["Si", 0.6667, 0.1667, 0.4356], ["Si", 0.8333, 0.5, 0.4356], ["Si", 0.0, 0.8333, 0.4356], ["Si", 0.0, 0.3333, 0.4356], ["C", 1.0, 0.5, 0.4219], ["C", 0.1667, 0.8333, 0.4219], ["C", 0.0, 0.0, 0.4219], ["C", 0.1667, 0.3333, 0.4219], ["C", 0.3333, 0.6667, 0.4219], ["C", 0.3333, 0.1667, 0.4219], ["C", 0.5, 0.5, 0.4219], ["C", 0.6667, 0.8333, 0.4219], ["C", 0.5, 1.0, 0.4219], ["C", 0.6667, 0.3333, 0.4219], ["C", 0.8333, 0.6667, 0.4219], ["C", 0.8333, 0.1667, 0.4219], ["Si", 1.0, 0.5, 0.3804], ["Si", 0.1667, 0.8333, 0.3804], ["Si", 0.0, 0.0, 0.3804], ["Si", 0.1667, 0.3333, 0.3804], ["Si", 0.3333, 0.6667, 0.3804], ["Si", 0.3333, 0.1667, 0.3804], ["Si", 0.5, 0.5, 0.3804], ["Si", 0.6667, 0.8333, 0.3804], ["Si", 0.5, 1.0, 0.3804], ["Si", 0.6667, 0.3333, 0.3804], ["Si", 0.8333, 0.6667, 0.3804], ["Si", 0.8333, 0.1667, 0.3804], ["C", 0.1667, 0.6667, 0.3665], ["C", 0.3333, 0.0, 0.3665], ["C", 0.1667, 0.1667, 0.3665], ["C", 0.3333, 0.5, 0.3665], ["C", 0.5, 0.8333, 0.3665], ["C", 0.5, 0.3333, 0.3665], ["C", 0.6667, 0.6667, 0.3665], ["C", 0.8333, 0.0, 0.3665], ["C", 0.6667, 0.1667, 0.3665], ["C", 0.8333, 0.5, 0.3665], ["C", 0.0, 0.8333, 0.3665], ["C", 0.0, 0.3333, 0.3665], ["H", 0.1667, 0.6667, 0.343], ["H", 0.3333, 0.0, 0.343], ["H", 0.1667, 0.1667, 0.343], ["H", 0.3333, 0.5, 0.343], ["H", 0.5, 0.8333, 0.343], ["H", 0.5, 0.3333, 0.343], ["H", 0.6667, 0.6667, 0.343], ["H", 0.8333, 0.0, 0.343], ["H", 0.6667, 0.1667, 0.343], ["H", 0.8333, 0.5, 0.343], ["H", 0.0, 0.8333, 0.343], ["H", 0.0, 0.3333, 0.343], ["Si", 0.9989, 0.5022, 0.9993], ["Si", 0.1689, 0.8357, 0.9986], ["Si", 0.0029, 0.0065, 0.999], ["Si", 0.1691, 0.3385, 0.002], ["Si", 0.3312, 0.6678, 0.0004], ["Si", 0.3339, 0.1695, 0.0002], ["Si", 0.5006, 0.5045, 0.9993], ["Si", 0.6694, 0.8364, 0.0003], ["Si", 0.5011, 0.0057, 0.0018], ["Si", 0.6643, 0.3349, 0.9997], ["Si", 0.8347, 0.6699, 0.9977], ["Si", 0.8379, 0.1714, 0.999], ["C", 0.1664, 0.6686, 0.0133], ["C", 0.334, 0.0026, 0.014], ["C", 0.1676, 0.17, 0.014], ["C", 0.3347, 0.5045, 0.014], ["C", 0.5009, 0.8358, 0.0135], ["C", 0.4998, 0.3366, 0.0138], ["C", 0.6693, 0.6706, 0.0128], ["C", 0.8349, 0.0033, 0.0127], ["C", 0.6704, 0.17, 0.0132], ["C", 0.8323, 0.5032, 0.013], ["C", 0.0013, 0.8374, 0.0119], ["C", 0.0009, 0.3361, 0.0139], ["Si", 0.1664, 0.6668, 0.0549], ["Si", 0.3332, 0.0003, 0.0553], ["Si", 0.1667, 0.1668, 0.0553], ["Si", 0.3334, 0.5007, 0.0554], ["Si", 0.4999, 0.8333, 0.0554], ["Si", 0.5, 0.334, 0.055], ["Si", 0.6676, 0.6672, 0.0548], ["Si", 0.8338, 0.0006, 0.0549], ["Si", 0.6678, 0.1675, 0.0551], ["Si", 0.8329, 0.5009, 0.0546], ["Si", 1.0, 0.8339, 0.0543], ["Si", 0.9997, 0.3336, 0.0553], ["C", 0.1667, 0.5, 0.0689], ["C", 0.3333, 0.8333, 0.0689], ["C", 0.1667, 1.0, 0.0689], ["C", 0.3333, 0.3333, 0.0689], ["C", 0.5, 0.6667, 0.0689], ["C", 0.5, 0.1667, 0.0689], ["C", 0.6667, 0.5, 0.0689], ["C", 0.8333, 0.8333, 0.0689], ["C", 0.6667, 1.0, 0.0689], ["C", 0.8333, 0.3333, 0.0689], ["C", 0.0, 0.6667, 0.0689], ["C", 0.0, 0.1667, 0.0689], ["Si", 0.1667, 0.5, 0.1105], ["Si", 0.3333, 0.8333, 0.1105], ["Si", 0.1667, 1.0, 0.1105], ["Si", 0.3333, 0.3333, 0.1105], ["Si", 0.5, 0.6667, 0.1105], ["Si", 0.5, 0.1667, 0.1105], ["Si", 0.6667, 0.5, 0.1105], ["Si", 0.8333, 0.8333, 0.1105], ["Si", 0.6667, 1.0, 0.1105], ["Si", 0.8333, 0.3333, 0.1105], ["Si", 0.0, 0.6667, 0.1105], ["Si", 0.0, 0.1667, 0.1105], ["C", 0.1667, 0.6667, 0.1243], ["C", 0.3333, 0.0, 0.1243], ["C", 0.1667, 0.1667, 0.1243], ["C", 0.3333, 0.5, 0.1243], ["C", 0.5, 0.8333, 0.1243], ["C", 0.5, 0.3333, 0.1243], ["C", 0.6667, 0.6667, 0.1243], ["C", 0.8333, 0.0, 0.1243], ["C", 0.6667, 0.1667, 0.1243], ["C", 0.8333, 0.5, 0.1243], ["C", 0.0, 0.8333, 0.1243], ["C", 0.0, 0.3333, 0.1243], ["Si", 0.1667, 0.6667, 0.1658], ["Si", 0.3333, 0.0, 0.1658], ["Si", 0.1667, 0.1667, 0.1658], ["Si", 0.3333, 0.5, 0.1658], ["Si", 0.5, 0.8333, 0.1658], ["Si", 0.5, 0.3333, 0.1658], ["Si", 0.6667, 0.6667, 0.1658], ["Si", 0.8333, 0.0, 0.1658], ["Si", 0.6667, 0.1667, 0.1658], ["Si", 0.8333, 0.5, 0.1658], ["Si", 0.0, 0.8333, 0.1658], ["Si", 0.0, 0.3333, 0.1658], ["C", 1.0, 0.5, 0.1795], ["C", 0.1667, 0.8333, 0.1795], ["C", 0.0, 0.0, 0.1795], ["C", 0.1667, 0.3333, 0.1795], ["C", 0.3333, 0.6667, 0.1795], ["C", 0.3333, 0.1667, 0.1795], ["C", 0.5, 0.5, 0.1795], ["C", 0.6667, 0.8333, 0.1795], ["C", 0.5, 1.0, 0.1795], ["C", 0.6667, 0.3333, 0.1795], ["C", 0.8333, 0.6667, 0.1795], ["C", 0.8333, 0.1667, 0.1795], ["Si", 1.0, 0.5, 0.221], ["Si", 0.1667, 0.8333, 0.221], ["Si", 0.0, 0.0, 0.221], ["Si", 0.1667, 0.3333, 0.221], ["Si", 0.3333, 0.6667, 0.221], ["Si", 0.3333, 0.1667, 0.221], ["Si", 0.5, 0.5, 0.221], ["Si", 0.6667, 0.8333, 0.221], ["Si", 0.5, 1.0, 0.221], ["Si", 0.6667, 0.3333, 0.221], ["Si", 0.8333, 0.6667, 0.221], ["Si", 0.8333, 0.1667, 0.221], ["C", 0.1667, 0.6667, 0.2348], ["C", 0.3333, 0.0, 0.2348], ["C", 0.1667, 0.1667, 0.2348], ["C", 0.3333, 0.5, 0.2348], ["C", 0.5, 0.8333, 0.2348], ["C", 0.5, 0.3333, 0.2348], ["C", 0.6667, 0.6667, 0.2348], ["C", 0.8333, 0.0, 0.2348], ["C", 0.6667, 0.1667, 0.2348], ["C", 0.8333, 0.5, 0.2348], ["C", 0.0, 0.8333, 0.2348], ["C", 0.0, 0.3333, 0.2348], ["H", 0.1667, 0.6667, 0.2583], ["H", 0.3333, 0.0, 0.2583], ["H", 0.1667, 0.1667, 0.2583], ["H", 0.3333, 0.5, 0.2583], ["H", 0.5, 0.8333, 0.2583], ["H", 0.5, 0.3333, 0.2583], ["H", 0.6667, 0.6667, 0.2583], ["H", 0.8333, 0.0, 0.2583], ["H", 0.6667, 0.1667, 0.2583], ["H", 0.8333, 0.5, 0.2583], ["H", 0.0, 0.8333, 0.2583], ["H", 0.0, 0.3333, 0.2583], ["O", 0.7287, 0.6835, 0.6975], ["O", 0.9721, 0.5966, 0.9051], ["O", 0.6274, 0.695, 0.7682], ["Y", 0.3247, 0.4198, 0.6632], ["O", 0.986, 0.8692, 0.9101], ["O", 0.8244, 0.6529, 0.6382], ["O", 0.0364, 0.5556, 0.7], ["O", 0.1777, 0.841, 0.9633], ["O", 0.6772, 0.328, 0.6375], ["O", 0.8334, 0.087, 0.8077], ["Y", 0.9662, 0.8404, 0.8555], ["Y", 0.9432, 0.313, 0.6689], ["O", 0.8743, 0.8439, 0.8117], ["O", 0.3371, 0.6367, 0.6378], ["Y", 0.7111, 0.9256, 0.7709], ["O", 0.3112, 0.8847, 0.6942], ["Ta", 0.0161, 0.0723, 0.714], ["Y", 0.6354, 0.0059, 0.6691], ["O", 0.3404, 0.1943, 0.6372], ["O", 0.7389, 0.4602, 0.7171], ["O", 0.4729, 0.162, 0.7297], ["O", 0.1893, 0.0843, 0.7427], ["Y", 0.5588, 0.1023, 0.8803], ["O", 0.6621, 0.8451, 0.9629], ["Y", 0.7251, 0.2818, 0.7379], ["Y", 0.2771, 0.8297, 0.8466], ["O", 0.6075, 0.33, 0.7911], ["O", 0.0513, 0.2701, 0.7133], ["O", 0.9382, 0.6995, 0.7672], ["Y", 0.8317, 0.3649, 0.9341], ["O", 0.9908, 0.4957, 0.9642], ["O", 0.4208, 0.1455, 0.907], ["Y", 0.0299, 0.5821, 0.7937], ["O", 0.698, 0.4695, 0.9158], ["O", 0.3289, 0.1662, 0.9646], ["Y", 0.7397, 0.6236, 0.7972], ["O", 0.5028, 0.9902, 0.8358], ["O", 0.471, 0.4065, 0.6977], ["Y", 0.5365, 0.6311, 0.7235], ["O", 0.742, 0.2053, 0.6956], ["Ta", 0.5008, 0.8448, 0.9464], ["O", 0.4419, 0.4151, 0.8882], ["Y", 0.2092, 0.683, 0.6668], ["O", 0.5471, 0.5258, 0.8276], ["Y", 0.4807, 0.349, 0.9348], ["O", 0.2061, 0.9459, 0.8727], ["Y", 0.9202, 0.6696, 0.7195], ["O", 0.226, 0.6912, 0.7617], ["O", 0.1632, 0.8184, 0.637], ["Y", 0.6674, 0.4675, 0.6684], ["O", 0.5773, 0.0535, 0.7746], ["O", 0.7593, 0.302, 0.8817], ["Ta", 0.858, 0.6738, 0.9187], ["O", 0.4959, 0.5094, 0.9643], ["O", 0.32, 0.5686, 0.6996], ["Y", 0.0695, 0.9408, 0.7824], ["O", 0.2208, 0.1852, 0.6925], ["O", 0.4811, 0.9914, 0.6381], ["O", 0.813, 0.151, 0.6375], ["O", 0.9135, 0.9827, 0.7494], ["Y", 0.3992, 0.5423, 0.8587], ["Ta", 0.0162, 0.1932, 0.8228], ["Y", 0.1378, 0.4903, 0.7326], ["O", 0.1188, 0.8056, 0.8167], ["O", 0.9961, 0.3095, 0.9106], ["O", 0.8623, 0.5582, 0.8349], ["O", 0.0114, 0.5002, 0.6389], ["O", 0.2585, 0.3388, 0.8391], ["Y", 0.2276, 0.0073, 0.6641], ["O", 0.025, 0.9012, 0.6967], ["Ta", 0.0422, 0.207, 0.9392], ["Ta", 0.5214, 0.1364, 0.8058], ["O", 0.5647, 0.8603, 0.7287], ["O", 0.8573, 0.0227, 0.6893], ["Y", 0.3798, 0.3292, 0.7998], ["O", 0.3345, 0.0857, 0.7965], ["O", 0.0296, 0.9933, 0.6369], ["O", 0.5173, 0.4996, 0.6377], ["O", 0.5036, 0.0012, 0.9646], ["Ta", 0.3601, 0.2481, 0.7253], ["Y", 0.39, 0.8996, 0.7377], ["O", 0.1307, 0.3158, 0.6381], ["O", 0.94, 0.4166, 0.7604], ["Y", 0.2779, 0.1869, 0.8717], ["Y", 0.8412, 0.84, 0.662], ["O", 0.8571, 0.181, 0.962], ["O", 0.1693, 0.3427, 0.9651], ["O", 0.0181, 0.3731, 0.8278], ["O", 0.1727, 0.1835, 0.9149], ["O", 0.0114, 0.0342, 0.9626], ["O", 0.3433, 0.6819, 0.9632], ["O", 0.836, 0.6753, 0.9612], ["O", 0.767, 0.6862, 0.8818], ["Y", 0.9971, 0.4544, 0.8704], ["Y", 0.6667, 0.4544, 0.8651], ["O", 0.3838, 0.3919, 0.7537], ["O", 0.0318, 0.0798, 0.8538], ["O", 0.5019, 0.23, 0.8459], ["O", 0.1296, 0.1807, 0.7931], ["O", 0.6655, 0.8464, 0.6387], ["Y", 0.2035, 0.9919, 0.9308], ["O", 0.2355, 0.6177, 0.8602], ["O", 0.6528, 0.3214, 0.9641], ["O", 0.5088, 0.8888, 0.9069]]}, "definitions": "The barrier for holes is the channel's valence edge less the insulator's, and that for electrons is the insulator's conduction edge less the channel's. By our own rule, the glass's valence edge passes over one filled level for every 20 anions, which in oxides usually puts it 0.2 to 0.7 eV under the highest, and with nitrogen can put it further. Its conduction edge passes over up to as many empty levels that are spread over fewer than ten atoms.", "run_times": ["r²SCAN and HSE06 on the channel's crystal (8 atoms): 8 s on 16 vCPUs (Intel Xeon).", "melt, quench and vibrations of the glass with PET-MAD, 6 runs (97 atoms): 1,615 to 3,636 s each on 4 vCPUs (AMD EPYC).", "r²SCAN relaxation of the glass in the DFT code, 6 runs (97 atoms): 122 to 611 s each on 16 vCPUs (AMD EPYC, Intel Xeon).", "levels of the glass in the DFT code, once with HSE06 and twice with dielectric-dependent PBE0, 6 runs (97 atoms): 213 to 469 s each on 16 vCPUs (AMD EPYC, Intel Xeon).", "melt and quench of the insulator on the channel with PET-MAD, 10 runs (272 atoms): 866 to 3,555 s each on 16 vCPUs (AMD EPYC).", "r²SCAN relaxation of the stack in the DFT code, 10 runs (368 atoms): 270 to 540 s each on 16 vCPUs (Intel Xeon)."]}